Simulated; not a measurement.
{"formula": "Na3Y3(BO3)4", "space_group": "P6_3mc", "property": "Bader charges", "method": {"name": "r²SCAN, with Bader's analysis of the density", "program": "our DFT code", "known_error": "In our tests on over 100 crystals, our DFT code's and VASP's mean charges of an element differed by 0.01 e in the median, and by about 0.3 e at most, in perchlorates, where our DFT code's match a calculation with all the electrons."}, "notes": ["A Bader charge is not an oxidation state: in a salt it's usually smaller, and in an alloy it also counts how the atoms share the space.", "Our own script averages the atoms' charges, and gives any maximum of the density on a bond between two like atoms of a non-metal or metalloid to those atoms.", "The remaining notes are on the crystal's structure and ground state.", "The gap in r²SCAN is typically 20 to 30% too narrow, by our tests."], "structure": {"cell": {"a": 10.187, "c": 6.68}, "sites": [["Na", "6c", 0.1774, 0.8226, 0], ["Y", "6c", 0.4768, 0.5232, 0.3114], ["B", "2b", "1/3", "2/3", 0.9837], ["B", "6c", 0.2018, 0.7982, 0.5319], ["O", "6c", 0.2295, 0.7705, 0.3381], ["O", "6c", 0.4117, 0.5883, 0.986], ["O", "12d", 0.0696, 0.3796, 0.6184]], "relaxed_in": "r²SCAN", "starting_structure": "a measured one from the Crystallography Open Database"}, "values": {"mean_charges_e": {"Na": 0.89, "Y": 2.28, "B": 2.41, "O": -1.6}, "mean_basin_volumes_Å3": {"Na": 8.8, "Y": 11.9, "B": 1.7, "O": 16.2}}, "ground_state": {"method": "r²SCAN", "program": "our DFT code", "energy_above_hull_meV_per_atom": 12, "magnetic_order": "none"}, "notes_on_the_results": {"notes": ["The basins leave out 12% of the cell, where the density is under 0.001 electrons per bohr³."]}, "run_times": {"this_property": ["Our DFT code, r²SCAN single point with Bader charges (44 atoms, 96 k-points): 49 s on 16 vCPUs (AMD EPYC)."]}}